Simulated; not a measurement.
{"formula": "LiVO2F2", "space_group": "P2_1/c", "property": "electric field gradients and quadrupole couplings", "method": {"name": "r²SCAN", "program": "dft", "known_error": "In our tests on 74 crystals, 83 quadrupole couplings of various elements lay typically 10% from the measured ones, and within 25% four times in five, though small ones can be far off."}, "notes": ["The gradients are for atoms at rest. Vzz is the tensor's principal value of largest size. A coupling is the size of eQVzz/h, for the isotope's tabulated quadrupole moment Q (Stone, IAEA, INDC(NDS)-0833, 2021). A site's number counts its element's sites in the structure's order.", "The remaining notes are on the crystal's structure and ground state.", "In a chromate or an alkali metal's vanadate, the gap in r²SCAN can be too wide, as four were by 15 to 23% in our tests."], "caution": "Some of these results are doubtful; see the notes after them.", "structure": {"cell": {"a": 7.137, "b": 4.797, "c": 7.446, "beta": 103.97}, "sites": [["Li", "4e", 0.1476, 0.2541, 0.3416], ["V", "4e", 0.338, 0.7311, 0.1556], ["O", "4e", 0.3166, 0.606, 0.951], ["O", "4e", 0.4512, 0.0728, 0.8009], ["F", "4e", 0.1011, 0.5871, 0.1969], ["F", "4e", 0.1906, 0.0538, 0.0965]], "relaxed_in": "r²SCAN", "starting_structure": "a calculated one from the Materials Project"}, "values": {"sites": {"Li": {"Vzz_1e21_V_per_m2": 0.034, "asymmetry": 0.92, "isotope": "7Li", "quadrupole_coupling_size_MHz": 0.033, "highest_NQR_line_MHz": 0.018}, "V": {"Vzz_1e21_V_per_m2": -4.13, "asymmetry": 0.45, "Vzz_axis": "at 57° to its shortest bond (to O)", "isotope": "51V", "quadrupole_coupling_size_MHz": 5.2, "highest_NQR_line_MHz": 1.09}, "O1": {"Vzz_1e21_V_per_m2": -1.76, "asymmetry": 0.74, "isotope": "17O", "quadrupole_coupling_size_MHz": 1.09, "highest_NQR_line_MHz": 0.301}, "O2": {"Vzz_1e21_V_per_m2": -3.68, "asymmetry": 0.94, "isotope": "17O", "quadrupole_coupling_size_MHz": 2.28, "highest_NQR_line_MHz": 0.609}, "F1": {"Vzz_1e21_V_per_m2": 8.12, "asymmetry": 0.41}, "F2": {"Vzz_1e21_V_per_m2": 8.34, "asymmetry": 0.48}}}, "ground_state": {"method": "r²SCAN", "program": "dft", "energy_above_hull_meV_per_atom": 12, "magnetic_order": "none"}, "notes_on_the_results": {"notes": ["By Löwdin's projections, V's d orbitals hold 3.13 electrons, and dxy + dx²−y² − (dxz + dyz)/2 − dz² is −0.08, with z along the axis of Vzz. These counts move charge from anions to cations, so they compare only between sites with like neighbours, and to about 0.03 electron. A positive imbalance makes Vzz more positive, but uneven p orbitals, which aren't counted, often outweigh it.", "Where the asymmetry is near 1, Vzz's sign and axis say little.", "The remaining notes are on the crystal's structure and ground state.", "The crystal lies 12 meV per atom above another structure of this formula, one from our own calculations in space group Pc."]}, "run_times": {"this_property": ["r²SCAN single point with electric field gradients (24 atoms, 150 k-points): 12 s on 16 vCPUs (Intel Xeon).", "r²SCAN single point (24 atoms, 150 k-points): 10 s on 16 vCPUs (Intel Xeon).", "Together these used 5.9 vCPU-minutes."]}}